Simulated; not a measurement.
{"formula": "BaSrTiO4", "space_group": "I4mm", "property": "Seebeck coefficient against doping and temperature", "of": {"carriers": "electrons"}, "method": {"name": "Boltzmann equation at a constant relaxation time, on r²SCAN's bands with spin–orbit coupling", "program": "The DFT code and BoltzTraP2 26.3.1", "known_error": "In our only tests with gaps over 1 eV in r²SCAN, on three oxides and TiCoSb, whose gaps reach 2.2 eV, it fell short of all 14 measured coefficients, typically by a third."}, "notes": ["BoltzTraP2 interpolated the bands from 224 k-points that symmetry leaves distinct, and misses further points near the edges by about 1 meV.", "Each mass is that of one parabolic band with as many electrons and the same conductivity or Seebeck coefficient.", "While one sign of carrier conducts, the coefficient depends on how the relaxation time changes with energy, and not on its length. The second set of values has scattering in proportion to the density of states, which in doped crystals missed measurements by more, nearly always falling short, and sometimes had the wrong sign.", "The highest power factor is sought among the dopings of 10¹⁷ to 10²¹ per cm³ that give the coefficient the carriers' own sign, and leave the Fermi level within 0.5 eV of the gap.", "Doping only moves the Fermi level in the static crystal's bands, which is crude at 10²¹ per cm³. Phonon drag and polarons are left out, and whether the crystal can be so doped or so heated isn't calculated.", "The remaining notes are on the crystal's structure and ground state.", "The gap in r²SCAN is typically 20 to 30% too narrow, by our tests."], "caution": "Some of these results are doubtful; see the notes after them.", "structure": {"cell": {"a": 3.95, "c": 13}, "sites": [["Ba", "2a", 0, 0, 0], ["Sr", "2a", 0, 0, 0.2888], ["Ti", "2a", 0, 0, 0.6498], ["O", "2a", 0, 0, 0.4952], ["O", "2a", 0, 0, 0.8003], ["O", "4b", 0, 0.5, 0.1524]], "relaxed_in": "r²SCAN", "starting_structure": "a calculated one from the Alexandria database"}, "values": {"net_doping_per_cm3": [1e+18, 1e+19, 1e+20, 1e+21], "seebeck_coefficient_microvolt_per_K": {"300 K": [-545, -347, -151, -21], "600 K": [-605, -407, -209, -43], "900 K": [-640, -442, -244, -65]}, "seebeck_coefficient_with_scattering_by_density_of_states_microvolt_per_K": {"300 K": [-538, -340, -146, -15], "600 K": [-598, -400, -202, -33], "900 K": [-631, -433, -234, -51]}, "seebeck_coefficient_by_axis_microvolt_per_K": {"a": {"300 K": [-545, -347, -151, -21], "600 K": [-605, -407, -209, -43], "900 K": [-640, -442, -244, -65]}, "c": {"300 K": [-450, -251, -53, -85], "600 K": [-508, -310, -112, -279], "900 K": [-690, -592, -475, -687]}}, "conductivity_over_relaxation_time_1e18_per_ohm_m_s": {"300 K": [0.04, 0.4, 3.9, 33], "600 K": [0.038, 0.38, 3.8, 32], "900 K": [0.037, 0.37, 3.6, 31]}, "conductivity_over_relaxation_time_by_axis_1e18_per_ohm_m_s": {"a": {"300 K": [0.059, 0.59, 5.9, 49], "600 K": [0.057, 0.57, 5.6, 48], "900 K": [0.055, 0.55, 5.4, 47]}, "c": {"300 K": [1.2e-05, 0.00011, 0.00061, 0.00082], "600 K": [5.3e-06, 5.1e-05, 0.00037, 0.0015], "900 K": [3.9e-06, 4.2e-05, 0.00038, 0.012]}}, "fermi_level_above_the_conduction_band_bottom_eV": {"300 K": [-0.11, -0.05, 0.03, 0.31], "600 K": [-0.26, -0.14, 0.0, 0.3], "900 K": [-0.42, -0.24, -0.05, 0.3]}, "conductivity_mass_in_electron_masses": {"300 K": [0.71, 0.71, 0.72, 0.86], "600 K": [0.74, 0.74, 0.75, 0.88], "900 K": [0.77, 0.77, 0.78, 0.9]}, "seebeck_mass_in_electron_masses": {"300 K": [1.5, 1.5, 1.3, 0.7], "600 K": [1.2, 1.2, 1.1, 0.72], "900 K": [1.0, 1.0, 1.0, 0.74]}, "highest_power_factor_over_relaxation_time_1e10_W_per_m_K2_s": {"300 K": 9.0, "600 K": 17, "900 K": 25}, "doping_at_that_power_factor_per_cm3": {"300 K": 8e+19, "600 K": 2e+20, "900 K": 2e+20}, "seebeck_coefficient_at_that_power_factor_microvolt_per_K": {"300 K": -170, "600 K": -171, "900 K": -173}, "gap_of_these_bands_eV": 2.32}, "ground_state": {"method": "r²SCAN", "program": "dft", "energy_above_hull_meV_per_atom": 24, "magnetic_order": "none"}, "notes_on_the_results": {"notes": ["The bands have a gap of 2.32 eV, against a gap of 2.34 eV without spin–orbit coupling.", "Within 0.3 eV of their bottom, the conduction bands have minima at Γ (one valley).", "The values without an axis are for grains of all orientations side by side. It can conduct under 5% as well along c as it does at best, so the coefficient there is of little use."]}, "run_times": {"this_property": ["r²SCAN+SOC single point with band energies, 3 runs (7 atoms, 100 k-points): from 5 s (bands at 48 k-points) to 18 s (bands at 148 k-points) on 16 vCPUs, summing to 37 s.", "BoltzTraP2, band interpolation and Boltzmann transport (7 atoms, 18 bands, 224 irreducible k-points): 11 s on 4 vCPUs (AMD EPYC).", "BoltzTraP2, band interpolation and search for valleys (7 atoms, 18 bands, 224 irreducible k-points): 6 s on 4 vCPUs (AMD EPYC).", "Together these used 11 vCPU-minutes."]}}